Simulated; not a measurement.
{"formula": "Rh5PdAl6", "space_group": "Immm", "property": "Bader charges", "method": {"name": "r²SCAN, with Bader's analysis of the density", "program": "our DFT code", "known_error": "In our tests on over 100 crystals, our DFT code's and VASP's mean charges of an element differed by 0.01 e in the median, and by about 0.3 e at most, in perchlorates, where our DFT code's match a calculation with all the electrons."}, "notes": ["Sites are numbered by element in the order of the structure's list, and are given only where an element's atoms differ by 0.05 e or more.", "A Bader charge is not an oxidation state: in a salt it's usually smaller, and in an alloy it also counts how the atoms share the space.", "Our own script averages the atoms' charges, and gives any maximum of the density on a bond between two like atoms of a non-metal or metalloid to those atoms.", "Electrons between the atoms, as in an electride, count as an atom's unless the density has a maximum there."], "structure": {"cell": {"a": 4.245, "b": 5.935, "c": 12.747}, "sites": [["Rh", "2a", 0, 0, 0], ["Rh", "4i", 0, 0, 0.3332], ["Rh", "4j", 0.5, 0, 0.1649], ["Pd", "2d", 0.5, 0, 0.5], ["Al", "4h", 0, 0.2532, 0.5], ["Al", "8l", 0, 0.2482, 0.1685]], "relaxed_in": "r²SCAN", "starting_structure": "a calculated one from the Alexandria database"}, "values": {"mean_charges_e": {"Rh": -2.13, "Pd": -1.67, "Al": 2.05}, "charges_of_unlike_sites_e": {"Rh1": -2.08, "Rh2": -2.14, "Rh3": -2.14}, "mean_basin_volumes_Å3": {"Rh": 21.8, "Pd": 20.3, "Al": 5.2}}, "ground_state": {"method": "r²SCAN", "program": "our DFT code", "energy_above_hull_meV_per_atom": 32, "magnetic_order": "none"}, "run_times": {"this_property": ["Our DFT code, r²SCAN single point with Bader charges (12 atoms, 540 k-points): 47 s on 4 vCPUs (AMD EPYC)."]}}